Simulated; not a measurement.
{"formula": "KCaCu2Cl6", "space_group": "P-1", "property": "orbital make-up of the electronic states", "method": {"name": "r²SCAN+U+rVV10 (U = 3 eV on Cu), with Löwdin's projections of the states", "program": "our DFT code", "known_error": "In our tests on eleven compounds of Cr to Ni, VASP's U, which acts on other orbitals than our DFT code's, gave the d states 1 to 9 points more of the valence edge, in one made the lowest empty state another band's, and moved the d states' centre up by up to 0.4 eV and the anion's p down by up to 0.6 in the five where those were compared, while another choice of orbitals often changes a share by 10 to 60% of itself."}, "notes": ["Our DFT code projects the states on free atoms' orbitals, made orthogonal by Löwdin's method, and our own script averages over energy, so counts and shares are approximate.", "A shell's centre is the mean energy of the middle 80% of its filled states, over all its element's atoms, and its marks are the means around their 10% and 90% points. Its count includes its share of the bonds, so a formally empty shell has one too.", "Energies are from the Fermi level, and states are counted down to −12 eV, or −17 for K 3p and Cl 3p. A shell may have gaps between its marks, so its centre is a mean and needn't be a level. Weight in a distant band can pull a mark far out, and the centre too.", "The U lowers the filled states of the shell that it acts on and raises the empty ones, so these figures depend on its size.", "Densities of states are of both spins, and are converged to about 5%, except beside narrow peaks and in dips. Those at the Fermi level are averaged over about 0.1 eV, so beside a steep edge they take in its tail.", "The empty d shell of K isn't projected on, though those of Ca, Sr and Ba are. So the other atoms' figures take in part of that weight, and can read up to about a fifth higher than they would beside one of those three.", "The rest of the states lies in shells that aren't named, such as most elements' outer s, or in no orbital, as between the atoms. Most metals' empty p shells aren't projected on, so their neighbours' counts and shares take in part of that weight.", "The empty d shell of Ca is projected on for the shares, and not for the counts.", "The d shell of Ca is wide enough to take in part of the neighbours' states, so its weight at the Fermi level can be too high.", "The remaining notes are on the crystal's structure and ground state.", "r²SCAN+U+rVV10 can choose the wrong magnetic order, or give one to a crystal that really has none."], "caution": "The crystal's structure or ground state is in some doubt; see the notes after the results.", "structure": {"cell": {"a": 6.554, "b": 6.884, "c": 7.664, "alpha": 91.24, "beta": 114.39, "gamma": 116.25}, "sites": [["K", "1a", 0, 0, 0], ["Ca", "1g", 0, 0.5, 0.5], ["Cu", "2i", 0.4925, 0.2283, 0.7006], ["Cl", "2i", 0.1891, 0.2666, 0.7335], ["Cl", "2i", 0.1932, 0.4437, 0.264], ["Cl", "2i", 0.4497, 0.8949, 0.7119]], "relaxed_in": "r²SCAN+U+rVV10 (U = 3 eV on Cu)", "starting_structure": "a calculated one from the Alexandria database"}, "values": {"filled_shells": {"K 3p": {"electrons_per_atom": 6.0, "centre_eV": -12.37, "lower_mark_eV": -12.4, "upper_mark_eV": -12.3}, "Cu 3d": {"electrons_per_atom": 9.6, "centre_eV": -2.79, "lower_mark_eV": -4.4, "upper_mark_eV": -1.3}, "Cl 3p": {"electrons_per_atom": 5.7, "centre_eV": -2.77, "lower_mark_eV": -4.4, "upper_mark_eV": -1.4}}, "states_at_the_fermi_level_per_eV_per_atom": 0.78, "mean_states_per_eV_per_atom_in_ranges_from_the_fermi_level": {"−1.5 to 0 eV": 0.49, "−0.3 to 0 eV": 0.34, "0 to 0.3 eV": 0.33, "0 to 1.5 eV": 0.066}, "shares_at_the_fermi_level_percent": {"Cu 3d": 62, "Cl 3p": 34, "Ca 3d": 1, "the rest": 3}, "states_at_the_fermi_level_per_eV_per_atom_of_its_element": {"Ca 3d": 0.057, "Cu 3d": 2.4, "Cl 3p": 0.45}}, "ground_state": {"method": "r²SCAN+U+rVV10", "program": "our DFT code", "energy_above_hull_meV_per_atom": 94, "magnetic_order": "ferromagnetic", "kind_of_order_is_decided_in_this_method": false}, "notes_on_the_results": {"notes": ["Within 1.5 eV of the Fermi level the density of states, per eV and atom and averaged over about 0.1 eV, is highest (1.74) at −1.25 eV. It stays above half of that from −2.28 to −1.07 eV, which reaches beyond those 1.5 eV. Within 1.5 eV of the Fermi level it is lowest (0.000) at the upper end of that range.", "The remaining notes are on the crystal's structure and ground state.", "The magnetic order is undecided, since the lowest states are too close to rank with confidence.", "The electrons with a U may settle in several states, and this is the lowest that a search found in this cell.", "The crystal comes out as a metal with its U, which suits insulators: a U favours moments, and an order of charges or orbitals that would open a gap can be missed."]}, "run_times": {"this_property": ["Our DFT code, r²SCAN+U+rVV10 single point with density of states, 2 runs (10 atoms, 252 k-points, 1,430-point k-mesh for the density of states, spin-polarised): 4.5 to 5.2 min each on 16 vCPUs (Intel Xeon).", "Of these, the runs added for the analysis of the shells (methods run: r²SCAN+U+rVV10) used 71 vCPU-minutes.", "Of these, the runs added for the analysis of the Fermi level (methods run: r²SCAN+U+rVV10) used 82 vCPU-minutes.", "A calculation may also rest on runs that weren't added for it."]}}